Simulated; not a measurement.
{"formula": "RbCr5Te8", "space_group": "C2/m", "property": "relaxed structure and formation energy", "method": {"name": "r²SCAN+rVV10", "program": "dft", "known_error": "On compounds with a large volume per atom in our tests, it missed measured formation enthalpies by 0.06 eV per atom and volumes by 1.7% on average. Its competing phases and elements may have used one too. Put on one zero, their energies agreed within 0.13 meV per atom in nine of ten, but about one magnetic run in fifty ended in another state."}, "notes": ["A learned potential took the relaxation's first steps, and DFT finished it. No distortion of lower symmetry was looked for, except any that an order of spins or orbitals brings, so the crystal may be unstable against one.", "The values with spin–orbit coupling rest on a further run, with no atom moved and the spins started along c. All the others leave it out.", "The hull is built from a list of measured and predicted phases of these elements, in the same method. Most of those were relaxed by a learned potential and then loosely by DFT, which in a few left the potential's cell as it was.", "In our tests the cohesive energies of 22 transition metals missed by 0.4 eV per atom on average, and a compound carries its elements' errors in proportion.", "The states at the Fermi level are averaged over about 0.1 eV.", "A label such as Cr1 counts that element's sites, in the structure's order.", "The formation energy is relative to bcc Rb, antiferromagnetic bcc Cr and trigonal Te.", "Our list of phases has no other structure of this formula, so none was compared.", "r²SCAN+rVV10 can give a metal moments that are too large, or that the real one lacks, and can choose the wrong order.", "r²SCAN's large moments on Cr made several metals' volumes over 5% too large in our tests."], "structure": {"cell": {"a": 20.415, "b": 3.988, "c": 9.645, "beta": 104.51}, "sites": [["Rb", "2a", 0, 0, 0], ["Cr", "2d", 0, 0.5, 0.5], ["Cr", "4i", 0.1588, 0, 0.4822], ["Cr", "4i", 0.2042, 0, 0.8319], ["Te", "4i", 0.0735, 0, 0.6587], ["Te", "4i", 0.2612, 0, 0.3427], ["Te", "4i", 0.3302, 0, 0.0077], ["Te", "4i", 0.413, 0, 0.6745]], "relaxed_in": "r²SCAN+rVV10", "before_relaxation": {"source": "a calculated one from the Materials Project", "space_group": "C2/m", "cell": {"a": 20.615, "b": 4.018, "c": 9.743, "beta": 104.71}, "sites": [["Rb", "2a", 0, 0, 0], ["Cr", "2d", 0, 0.5, 0.5], ["Cr", "4i", 0.1593, 0, 0.4822], ["Cr", "4i", 0.204, 0, 0.8312], ["Te", "4i", 0.0741, 0, 0.6557], ["Te", "4i", 0.2613, 0, 0.3431], ["Te", "4i", 0.3286, 0, 0.0088], ["Te", "4i", 0.4129, 0, 0.6715]]}}, "values": {"formation_energy_eV_per_atom": -0.573, "energy_above_hull_meV_per_atom": 0, "cohesive_energy_eV_per_atom": 3.4, "band_gap_eV": 0.0, "states_at_fermi_level_per_eV_per_atom": 0.23, "unenhanced_sommerfeld_coefficient_mJ_per_K2_per_mol_of_atoms": 0.54, "density_g_per_cm3": 5.97, "volume_Å3_per_atom": 27.15, "magnetic_order": "ferromagnetic", "kind_of_order_is_decided_in_this_method": true, "net_moment_μB_per_formula_unit": 15.0, "formation_energy_with_spin_orbit_eV_per_atom": -0.569, "band_gap_with_spin_orbit_eV": 0.0, "states_at_fermi_level_with_spin_orbit_per_eV_per_atom": 0.27, "dimensions_of_bonding": 3, "is_polar": false, "nearest_neighbours_Å": {"Cr–Te": 2.7, "Rb–Te": 3.77}, "neighbours": {"Rb": "10 Te (4 at 3.77, 2 at 3.95 and 4 at 4.02 Å) and 2 Rb at 3.99 Å", "Cr1": "6 Te (4 at 2.72 and 2 at 2.74 Å) [CrTe₆ octahedron, angles 86 to 94°]", "Cr2 and Cr3": "6 Te at 2.70 to 2.85 Å [CrTe₆ octahedron, angles 84 to 96°]", "Te1": "4 Cr (3 at 2.72 and 1 at 2.77 Å) and 1 Rb at 3.95 Å", "Te2": "5 Cr (1 at 2.75, 2 at 2.81 and 2 at 2.85 Å)", "Te3 and Te4": "3 Cr at 2.70 to 2.74 Å and 2 Rb at 3.77 to 4.02 Å"}, "shortest_distances_of_other_pairs_Å": {"Cr–Cr": 3.27}, "lowest_mixture_of_other_formulas": [{"formula": "RbCr3Te5", "space_group": "C2/m", "share_of_atoms": 0.643, "formation_energy_eV_per_atom": -0.628, "structure_is_by_analogy": true}, {"formula": "Cr2Te3", "space_group": "P-31c", "share_of_atoms": 0.357, "formation_energy_eV_per_atom": -0.454, "structure_is_from": "the Materials Project"}], "energy_above_that_mixture_meV_per_atom": -8}, "notes_on_the_results": {"notes": ["Through its 6 Te, Cr1 shares edges with 6 Cr, and corners with 4 Cr (Cr–Te–Cr 131°). Through its 6 Te, Cr2 shares a face with 1 Cr, edges with 6 Cr, and corners with 4 Cr (Cr–Te–Cr 129 to 131°). Through its 6 Te, Cr3 shares a face with 1 Cr, edges with 4 Cr, and corners with 6 Cr (Cr–Te–Cr 129 to 131°). That count leaves out Rb.", "The relaxed crystal is itself among the listed phases, one from the Materials Project, and the Materials Project or the COD lists a sample in its space group."]}, "run_times": {"relaxation_and_ground_state": ["r²SCAN+rVV10 single point (14 atoms, 24 k-points, spin-polarised): 27 s on 4 vCPUs (AMD EPYC).", "r²SCAN+rVV10 single point, 36 runs (spin-polarised): from 15 s (28 atoms, 72 k-points, light settings) to 3.1 min (56 atoms, 80 k-points) on 16 vCPUs (AMD EPYC), summing to 20 min.", "r²SCAN+rVV10 relaxation, 3 runs (spin-polarised, 5 steps): from 33 s (14 atoms, 120 k-points) to 4.6 min (56 atoms, 40 k-points) on 16 vCPUs (AMD EPYC), summing to 5.9 min.", "r²SCAN+rVV10 single point with band energies, 2 runs (14 atoms, 320 k-points, spin-polarised): 50 s (bands at 21 k-points) and 88 s (bands at 204 k-points) on 16 vCPUs (AMD EPYC).", "r²SCAN+rVV10 single point with density of states (14 atoms, 60 k-points, 480-point k-mesh for the density of states, spin-polarised): 37 s on 16 vCPUs (AMD EPYC).", "r²SCAN+rVV10+SOC single point with density of states (14 atoms, 60 k-points, 480-point k-mesh for the density of states): 9.4 min on 16 vCPUs (AMD EPYC).", "Together these used 10 vCPU-hours."]}}